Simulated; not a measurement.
{"formula": "Sc2Te3", "space_group": "P-31c", "property": "Seebeck coefficient against doping and temperature", "of": {"carriers": "electrons"}, "method": {"name": "Boltzmann equation at a constant relaxation time, on r²SCAN's bands with spin–orbit coupling and without rVV10", "program": "The DFT code and BoltzTraP2 26.3.1", "known_error": "In our tests on 18 doped crystals with gaps under 1 eV in r²SCAN, it missed 76 measured coefficients by 24 μV/K in the median, and nine in ten by under 100. Our checks add no k-points between the lines that a note describes, so a value can occasionally be off by several times what they show, above all where many bands cross near an edge, as in a supercell."}, "notes": ["The undoped values hang on the gap, and the coefficient above all on the assumption that electrons and holes have the same relaxation time.", "Each mass is that of one parabolic band with as many electrons and the same conductivity or Seebeck coefficient. Those are of the electrons alone, and count the undoped crystal's own among them.", "The values without an axis are for grains of all orientations side by side.", "While one sign of carrier conducts, the coefficient depends on how the relaxation time changes with energy, and not on its length. The second set of values has scattering in proportion to the density of states, which in doped crystals missed measurements by more, nearly always falling short, and sometimes had the wrong sign.", "The highest power factor is sought among the dopings of 10¹⁷ to 10²¹ per cm³ that give the coefficient the carriers' own sign, and leave the Fermi level within 0.5 eV of the gap.", "Doping only moves the Fermi level in the static crystal's bands, which is crude at 10²¹ per cm³. Phonon drag and polarons are left out, and whether the crystal can be so doped or so heated isn't calculated.", "The remaining notes are on the crystal's structure and ground state.", "The ground state's band edges weren't searched for again with spin–orbit coupling, so its gap with that may be too wide. The ground state's two gaps alone don't show whether spin–orbit coupling has inverted the bands.", "With spin–orbit coupling a gap in r²SCAN+rVV10 is usually too narrow, unless the bands are inverted, so it needn't be nearer the real one than the gap without."], "caution": "Some of these results are doubtful; see the notes after them.", "values": {"net_doping_per_cm3": [1e+18, 1e+19, 1e+20, 1e+21], "seebeck_coefficient_microvolt_per_K": {"300 K": [null, -430, -255, -81], "600 K": [129, 57, -268, -124], "900 K": [113, 100, -77, -149]}, "seebeck_coefficient_with_scattering_by_density_of_states_microvolt_per_K": {"300 K": [343, null, -178, -74], "600 K": [168, 190, 161, -104], "900 K": [129, 136, 174, -44]}, "seebeck_coefficient_by_axis_microvolt_per_K": {"a": {"300 K": [-120, -436, -259, -77], "600 K": [105, 23, -272, -115], "900 K": [98, 83, -100, -141]}, "c": {"300 K": [null, -387, -228, -110], "600 K": [200, 167, -242, -180], "900 K": [154, 148, 9, -189]}}, "conductivity_over_relaxation_time_1e18_per_ohm_m_s": {"300 K": [0.06, 0.25, 2.3, 19], "600 K": [1.3, 1.1, 2.0, 16], "900 K": [3.9, 3.6, 3.1, 14]}, "conductivity_over_relaxation_time_by_axis_1e18_per_ohm_m_s": {"a": {"300 K": [0.075, 0.32, 3.1, 25], "600 K": [1.4, 1.2, 2.6, 21], "900 K": [4.2, 4.0, 3.7, 18]}, "c": {"300 K": [0.031, 0.093, 0.82, 5.4], "600 K": [0.99, 0.75, 0.81, 6.8], "900 K": [3.1, 2.9, 1.9, 7.4]}}, "undoped_seebeck_coefficient_microvolt_per_K": {"300 K": 212, "600 K": 135, "900 K": 114}, "undoped_seebeck_coefficient_with_scattering_by_density_of_states_microvolt_per_K": {"300 K": 290, "600 K": 165, "900 K": 129}, "undoped_seebeck_coefficient_by_axis_microvolt_per_K": {"a": {"300 K": 186, "600 K": 112, "900 K": 99}, "c": {"300 K": 314, "600 K": 201, "900 K": 154}}, "undoped_conductivity_over_relaxation_time_1e18_per_ohm_m_s": {"300 K": 0.082, "600 K": 1.3, "900 K": 3.9}, "undoped_conductivity_over_relaxation_time_by_axis_1e18_per_ohm_m_s": {"a": {"300 K": 0.098, "600 K": 1.5, "900 K": 4.3}, "c": {"300 K": 0.051, "600 K": 1.0, "900 K": 3.2}}, "undoped_carriers_of_each_sign_per_cm3": {"300 K": 5.2e+17, "600 K": 1e+19, "900 K": 3.6e+19}, "fermi_level_above_the_conduction_band_bottom_eV": {"300 K": [-0.12, -0.06, 0.0, 0.09], "600 K": [-0.19, -0.17, -0.07, 0.08], "900 K": [-0.24, -0.23, -0.15, 0.05]}, "conductivity_mass_in_electron_masses": {"300 K": [1.2, 1.2, 1.2, 1.5], "600 K": [1.5, 1.5, 1.5, 1.7], "900 K": [1.8, 1.8, 1.8, 2.0]}, "seebeck_mass_in_electron_masses": {"300 K": [null, 3.2, 3.3, 2.8], "600 K": [2.8, 2.8, 2.8, 2.4], "900 K": [2.4, 2.4, 2.4, 2.1]}, "highest_power_factor_over_relaxation_time_1e10_W_per_m_K2_s": {"300 K": null, "600 K": 29, "900 K": 32}, "doping_at_that_power_factor_per_cm3": {"300 K": null, "600 K": 5e+20, "900 K": 9e+20}, "seebeck_coefficient_at_that_power_factor_microvolt_per_K": {"300 K": null, "600 K": -178, "900 K": -160}, "gap_of_these_bands_eV": 0.18}, "structure": {"cell": {"a": 7.139, "c": 13.571}, "sites": [["Sc", "2b", 0, 0, 0], ["Sc", "2c", "1/3", "2/3", 0.25], ["Sc", "4f", "1/3", "2/3", 0.5077], ["Te", "12i", 0.0058, 0.3346, 0.1251]], "relaxed_in": "r²SCAN+rVV10", "starting_structure": "a calculated one from the Open Quantum Materials Database"}, "ground_state": {"method": "r²SCAN+rVV10", "program": "dft", "energy_above_hull_meV_per_atom": 0, "magnetic_order": "none"}, "notes_on_the_results": {"notes": ["The undoped crystal's own electrons and holes change the coefficient by 10 μV/K or more up to 10¹⁹ per cm³ at 300 K, up to 10²⁰ at 600 K and up to 10²⁰ at 900 K, and the second set's often at heavier doping and lower temperature too. Those values, of which some even have their sign reversed, hang on the gap, and on giving electrons and holes the same relaxation time. r²SCAN usually makes a gap too narrow. HSE06 gives these bands a gap of 0.54 eV.", "The bands have a gap of 0.18 eV, against a gap of 0.49 eV without spin–orbit coupling.", "The sums count the calculated bands' states within 1.2 eV of the band edges, with BoltzTraP2's limit on the Fermi function's argument (fd._FD_XMAX) set to 60. For the second set, our script finds the mean squared velocity at each energy in bins of 0.005 meV, on up to eight randomly shifted k-meshes.", "BoltzTraP2 interpolated the bands from 1,162 k-points that symmetry leaves distinct, and misses further points near the edges by about 1 meV. The crystal's lattice planes lie up to 13.6 Å apart, so each k-point near a band edge was put on a line of 16 across the zone, at right angles to those planes. As a check, the sums were repeated with lines of half as many, and with a Fourier series that is smoother from one line to the next, and on a coarser mesh of the interpolated bands, each time with other random shifts. That changes the given tables of Seebeck coefficients and conductivities by 5% or less, with a coefficient's size taken as at least 86 μV/K and at most 500. Any that it changes by over 5%, or doesn't give, is null, as is an axis's coefficient wherever its conductivity is. So is any mass or power factor that rests on one, or itself changes by over 10%, or whose best doping isn't settled.", "The remaining notes are on the crystal's structure and ground state.", "In r²SCAN+rVV10, a gap as narrow as this crystal's is often half the real one, or less."]}, "run_times": {"this_property": ["r²SCAN single point, 2 runs (20 atoms): 21 s (32 k-points) and 22 s (75 k-points) on 4 vCPUs (AMD EPYC).", "r²SCAN single point with band energies, 3 runs (20 atoms, 48 k-points): from 12 s (bands at 21 k-points) to 16 s (bands at 36 k-points) on 16 vCPUs (AMD EPYC), summing to 42 s.", "r²SCAN+SOC single point with band energies, 5 runs (20 atoms, 48 k-points): from 30 s (bands at 3 k-points) to 3.7 min (bands at 67 k-points) on 16 vCPUs (Intel Xeon), summing to 10 min.", "r²SCAN+SOC single point with band energies, 7 runs (20 atoms, 48 k-points): from 2.5 min (bands at 138 k-points) to 3.9 min (bands at 137 k-points) on 16 vCPUs (Intel Xeon), summing to 22 min.", "BoltzTraP2, band interpolation and Boltzmann transport, 4 runs (20 atoms, 17 bands): from 12 s to 27 s (both of those: 1,162 irreducible k-points) on 4 vCPUs (AMD EPYC), summing to 71 s.", "Together these used 8.9 vCPU-hours."]}}